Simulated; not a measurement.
{"formula": "Sr2Ir5Ge4", "space_group": "Fmmm", "property": "relaxed structure and formation energy", "method": {"name": "r²SCAN", "program": "our DFT code", "known_error": "On alloys and other crystals with few anions or none in our tests, it missed measured formation enthalpies by 0.05 eV per atom and volumes by 1.5% on average. Its competing phases and elements may have used any of our builds. Put on one zero, their energies agreed within 0.13 meV per atom in nine of ten, but about one magnetic run in fifty ended in another state."}, "notes": ["A learned potential took the relaxation's first steps, and DFT finished it. No distortion of lower symmetry was looked for, except any that an order of spins or orbitals brings, so the crystal may be unstable against one.", "The values with spin–orbit coupling rest on a further run, with no atom moved. All the others leave it out. In our tests on six compounds, our DFT code and VASP differed by 0.01 eV per atom on average in the coupling's effect on the formation energy.", "The hull is built from a list of measured and predicted phases of these elements, in the same method. Most of those were relaxed by a learned potential and then loosely by DFT, which in a few left the potential's cell as it was.", "In our tests the cohesive energies of 22 transition metals missed by 0.4 eV per atom on average, and a compound carries its elements' errors in proportion.", "The states at the Fermi level are averaged over about 0.1 eV.", "A label such as Ir1 counts that element's sites, in the structure's order.", "The formation energy is relative to fcc Sr (ferromagnetic in r²SCAN, unlike the real metal; the moments lower that metal by about 8 meV per Sr atom), fcc Ir and diamond Ge.", "Our list of phases has no other structure of this formula, so none was compared."], "structure": {"cell": {"a": 5.742, "b": 10.064, "c": 14.508}, "sites": [["Sr", "8i", 0, 0, 0.374], ["Ir", "4a", 0, 0, 0], ["Ir", "8e", 0.25, 0.25, 0], ["Ir", "8f", 0.25, 0.25, 0.25], ["Ge", "16m", 0, 0.1627, 0.1279]], "relaxed_in": "r²SCAN", "before_relaxation": {"source": "a calculated one from the Alexandria database", "space_group": "Fmmm", "cell": {"a": 5.785, "b": 10.125, "c": 14.673}, "sites": [["Sr", "8i", 0, 0, 0.3747], ["Ir", "4a", 0, 0, 0], ["Ir", "8e", 0.25, 0.25, 0], ["Ir", "8f", 0.25, 0.25, 0.25], ["Ge", "16m", 0, 0.1618, 0.1283]]}}, "values": {"formation_energy_eV_per_atom": -0.588, "energy_above_hull_meV_per_atom": 67, "cohesive_energy_eV_per_atom": 5.56, "band_gap_eV": 0.0, "states_at_fermi_level_per_eV_per_atom": 0.38, "unenhanced_sommerfeld_coefficient_mJ_per_K2_per_mol_of_atoms": 0.89, "density_g_per_cm3": 11.3, "volume_Å3_per_atom": 19.05, "magnetic_order": "none", "formation_energy_with_spin_orbit_eV_per_atom": -0.564, "band_gap_with_spin_orbit_eV": 0.0, "states_at_fermi_level_with_spin_orbit_per_eV_per_atom": 0.38, "dimensions_of_bonding": 3, "is_polar": false, "nearest_neighbours_Å": {"Ir–Ge": 2.44, "Sr–Ge": 3.31}, "neighbours": {"Sr": "8 Ge (4 at 3.31, 2 at 3.39 and 2 at 3.93 Å), 10 Ir (2 at 3.40, 4 at 3.41 and 4 at 3.43 Å) and 1 Sr at 3.66 Å", "Ir1": "4 Ge at 2.47 Å, 4 Ir at 2.90 Å and 4 Sr at 3.40 Å", "Ir2": "4 Ge at 2.50 Å, 4 Ir (2 at 2.87 and 2 at 2.90 Å) and 4 Sr at 3.43 Å", "Ir3": "4 Ge at 2.44 Å, 2 Ir at 2.87 Å and 4 Sr at 3.41 Å", "Ge": "5 Ir (2 at 2.44, 1 at 2.47 and 2 at 2.50 Å), 4 Ge (1 at 3.28, 2 at 3.37 and 1 at 3.71 Å) and 4 Sr (2 at 3.31, 1 at 3.39 and 1 at 3.93 Å)"}, "lowest_mixture_of_other_formulas": [{"formula": "SrIr2Ge2", "space_group": "I4/mmm", "share_of_atoms": 0.909, "formation_energy_eV_per_atom": -0.721, "structure_is_from": "the Materials Project"}, {"formula": "Ir", "share_of_atoms": 0.091}], "energy_above_that_mixture_meV_per_atom": 67}, "notes_on_the_results": {"notes": ["No lower state came from starting with parallel spins."]}, "run_times": {"relaxation_and_ground_state": ["The learned potential PET-MAD, first guess at the structure, which DFT may not use (11 atoms): 11 s on 4 vCPUs (Intel Xeon).", "Our DFT code, r²SCAN single point, 4 runs (11 atoms): from 10 s (160 k-points, light settings) to 18 s (160 k-points, spin-polarised, light settings) on 4 vCPUs, summing to 63 s.", "Our DFT code, r²SCAN single point (11 atoms, 480 k-points): 7 s on 16 vCPUs (AMD EPYC).", "Our DFT code, r²SCAN relaxation (11 atoms, 240 k-points, 5 steps): 17 s on 16 vCPUs (AMD EPYC).", "Our DFT code, r²SCAN single point with band energies (11 atoms, 240 k-points, bands at 195 k-points): 18 s on 16 vCPUs (AMD EPYC).", "Our DFT code, r²SCAN single point with density of states (11 atoms, 5×5×5 k-mesh, 10×10×10 k-mesh for the density of states): 10 s on 16 vCPUs (AMD EPYC).", "Our DFT code, r²SCAN+SOC single point with density of states (11 atoms, 5×5×5 k-mesh, 10×10×10 k-mesh for the density of states): 45 s on 16 vCPUs (AMD EPYC).", "Together these used 31 vCPU-minutes."]}}